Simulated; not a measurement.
{"formula": "SrAl2Ge2", "space_group": "P-3m1", "property": "phonon-limited electrical resistivity", "method": {"name": "An attempt at harmonic phonons and their coupling to the electrons by linear response in r²SCAN, without spin–orbit coupling, and then at the Boltzmann equation, whose result our own script scales to the converged plasma energy", "program": "dft"}, "notes": ["The DFT code relaxed the crystal again in r²SCAN, where its volume is the same. Linear response gave its harmonic phonons and their coupling to the electrons, on a mesh that stands for a supercell 13 Å wide. The electrons' smearing of 0.4 eV, with which the phonons were calculated, can hide a weak charge-density wave. For the sums over the Fermi surface, the phonons and their coupling were interpolated onto a much denser mesh."], "caution": "Some of these results are doubtful; see the notes after them.", "structure": {"cell": {"a": 4.226, "c": 7.472}, "sites": [["Sr", "1a", 0, 0, 0], ["Al", "2d", "1/3", "2/3", 0.3762], ["Ge", "2d", "1/3", "2/3", 0.7265]], "relaxed_in": "r²SCAN", "starting_structure": "a calculated one from the Materials Project"}, "values": {"resistivity_300K_microohm_cm": null}, "ground_state": {"method": "r²SCAN", "program": "dft", "energy_above_hull_meV_per_atom": 0, "magnetic_order": "none"}, "notes_on_the_results": {"notes": ["No value is given. It is a semimetal or a poor metal, with a plasma energy of 0.7 eV in r²SCAN, whose few carriers depend too much on the functional and the mesh.", "The run's numbers follow all the same. They may be far off.", "By the Boltzmann equation, phonons give a perfect crystal 174 μΩ cm at 300 K, as the inverse of its mean conductivity. It is 132 in the plane of a and b, and 466 along c.", "Carriers, in r²SCAN: a plasma energy of 0.74 eV, 0.05 states per eV per atom at the Fermi level, and a root mean square speed of 0.30 × 10⁶ m/s. The plasma energy is a root mean square over directions. It is 0.854 in the plane of a and b, and 0.443 along c.", "Scattering: λ = 0.11, and λ_tr = 0.11 with each collision counted by how much it turns the current. Half of λ_tr comes from phonons under 15.9 meV. The lifetime, by Drude's formula, is 51.0 fs.", "In μΩ cm, the resistivity is 1207 λ_tr over the square of the plasma energy in eV, times 0.94 for how fully 300 K excites the phonons, and times 0.78 for the rest: the current favours the states that scatter least, and the bands change within kT of the Fermi level. With only the temperature and the phonons' excitation changed, as in Ziman's formula, it rises by 0.371% per K at 300 K, and falls to 26.0 μΩ cm at 77 K, where that formula errs high. Half of the resistivity at 77 K comes from phonons under 15.5 meV.", "The mean free path, weighted by the current, is 17.7 nm. A square wire 8 nm wide along a, the best of three directions at right angles, would have 334 μΩ cm, if its walls scatter every electron diffusely. Wires in other directions may differ: in our two tests on cubic metals, they gave up to 7% more in NiAl, and about twice as much in ReO₃.", "By Drude's formula, the resistivity is scaled from the plasma energy on the Fermi surface's mesh to the converged one. The mean free path isn't scaled, and its change with the mesh isn't given. With an eighth of the points on the mesh for the Fermi surface, the resistivity comes out 4% lower, and changes by up to 5% along single directions, and the wire's differs by 2%. The full mesh's density of states is within 3% of the converged one. The phonons' own mesh wasn't refined. At q = (0.5, 0, 0) and q = (0.5, 0, 0.5) in the reciprocal axes of the cell that is given, where a distortion would double the primitive cell, the phonons are merely interpolated, so an instability there could be missed.", "The remaining notes are on the crystal's structure and ground state.", "Learned potentials relaxed some other structures of this formula and put them higher, and DFT didn't calculate them, so one may still be lower.", "The ground state's bands, in r²SCAN, touch or overlap only slightly, and that functional can close a real gap."], "on_the_method": {"known_error": "In our tests it gave 0.35 to 1.6 times the measured resistivities of 37 compounds, and typically 0.85 times. Those runs had passed the checks that this one failed."}}, "run_times": {"this_property": ["r²SCAN single point, 2 runs (5 atoms): 6 s (108 k-points) and 9 s (972 k-points) on 4 vCPUs (AMD EPYC).", "r²SCAN relaxation (5 atoms, 375 k-points, 2 steps): 7 s on 4 vCPUs (AMD EPYC).", "r²SCAN DFPT electron–phonon coupling with its ground state, Boltzmann resistivity and Eliashberg equations (5 atoms, 486 k-points, 18-point q-mesh, 9,216-point fine k- and q-mesh): 14 min on 60 vCPUs (Intel Xeon).", "Together these used 14 vCPU-hours."]}}